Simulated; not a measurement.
{"formula": "Ba4Rh2In3", "space_group": "C2/m", "property": "Bader charges", "method": {"name": "r²SCAN, with Bader's analysis of the density", "program": "our DFT code", "known_error": "In our tests on over 100 crystals, our DFT code's and VASP's mean charges of an element differed by 0.01 e in the median, and by about 0.3 e at most, in perchlorates, where our DFT code's match a calculation with all the electrons."}, "notes": ["Sites are numbered by element in the order of the structure's list, and are given only where an element's atoms differ by 0.05 e or more.", "A Bader charge is not an oxidation state: in a salt it's usually smaller, and in an alloy it also counts how the atoms share the space.", "Our own script averages the atoms' charges, and gives any maximum of the density on a bond between two like atoms of a non-metal or metalloid to those atoms.", "Electrons between the atoms, as in an electride, count as an atom's unless the density has a maximum there."], "caution": "The crystal's structure or ground state is in some doubt; see the notes after the results.", "values": {"mean_charges_e": {"Ba": 0.96, "Rh": -1.16, "In": -0.5}, "charges_of_unlike_sites_e": {"Ba1": 0.93, "Ba2": 0.99, "In1": -0.08, "In2": -0.72}, "mean_basin_volumes_Å3": {"Ba": 35.4, "Rh": 27.9, "In": 34.2}}, "structure": {"cell": {"a": 18.195, "b": 4.273, "c": 8.428, "beta": 113.65}, "sites": [["Ba", "4i", 0.2225, 0, 0.1798], ["Ba", "4i", 0.4253, 0, 0.6159], ["Rh", "4i", 0.42, 0, 0.0604], ["In", "2a", 0, 0, 0], ["In", "4i", 0.0993, 0, 0.7502]], "relaxed_in": "r²SCAN", "starting_structure": "a calculated one from the Alexandria database"}, "ground_state": {"method": "r²SCAN", "program": "our DFT code", "energy_above_hull_meV_per_atom": 23, "magnetic_order": "ferromagnetic", "kind_of_order_is_decided_in_this_method": false}, "notes_on_the_results": {"notes": ["The remaining notes are on the crystal's structure and ground state.", "The magnetic order is undecided, since no order with opposed spins was tried. DFT often gives a metal weak moments that the real one lacks, so this one's may not be real."]}, "run_times": {"this_property": ["Our DFT code, r²SCAN single point with Bader charges (9 atoms, 405 k-points, spin-polarised): 71 s on 16 vCPUs (AMD EPYC)."]}}